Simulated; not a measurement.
{"formula": "CaMg4Zn2", "space_group": "P4_2/mnm", "property": "optical response and colour of a metal", "method": {"name": "r²SCAN", "program": "dft", "known_error": "In our tests on 21 metals, its reflectance near 633 nm missed the measured one by 4 percentage points in the median, but by 19 to 28 in copper, TiN and AuAl₂, and in an earlier test by 38 in VN."}, "notes": ["The spectrum is that of independent particles, without local fields or spin–orbit coupling. The free electrons' damping isn't calculated, but taken as 0.1 eV. The transitions between bands are smeared by 0.1 eV, and their lifetimes, which would smooth peaks and dips, are left out.", "A reflectance is a flat surface's at normal incidence, and the colour is that of its mirror reflection in daylight. They and ε are means over polarisations. The film is free-standing and has that mean ε, and the sunlight is AM1.5G. The sphere is far smaller than the wavelength, and a value for a range is a mean over photon energy.", "The lowest plasmon is taken as the first energy at which ε₁ rises through zero with an ε₂ under 2, or under 5 if that zero is sharp. The strongest peak of energy loss can lie far higher. Over 8 eV ε₁ often grazes zero, so the plasmon can be many eV wide, and another zero could have counted. Its energy hasn't been tested against measurement."], "values": {"unscreened_plasma_energy_of_free_electrons_eV": 4.91, "least_unscreened_plasma_energy_over_polarisations_eV": 4.6, "polarisation_of_plasmon_and_onset": "along c", "lowest_plasmon_eV": 11.04, "interband_onset_eV": null, "reflectance_percent": {"450 nm": 76, "550 nm": 80, "633 nm": 80, "650 nm": 81}, "permittivity_at_633_nm": {"ε1": -23, "ε2": 15}, "interband_ε2": {"0.5 eV": 106, "0.75 eV": 74, "1 eV": 54, "1.25 eV": 45, "1.5 eV": 30, "2 eV": 14, "3 eV": 6.1, "5 eV": 2.4}, "plasmonic_quality_−ε1/ε2_at_633_nm": 1.5, "colour_CIELAB": {"L*": 92, "a*": -1, "b*": 3, "C*": 3}, "sunlight_absorbed_by_an_opaque_piece_percent": 21, "daylight_through_a_10_nm_film_percent": 26, "width_of_hyperbolic_range_eV": 0.0, "absorption_of_a_small_sphere_in_water_um2_per_um3": {"400 to 700 nm": 14, "700 to 1350 nm": 2.6}, "mean_interband_ε2_from_800_to_2500_nm": 59}, "structure": {"cell": {"a": 8.308, "c": 4.525}, "sites": [["Ca", "2a", 0, 0, 0], ["Mg", "8i", 0.1589, 0.5925, 0], ["Zn", "4f", 0.2819, 0.2819, 0]], "relaxed_in": "r²SCAN", "starting_structure": "a calculated one from the Alexandria database"}, "ground_state": {"method": "r²SCAN", "program": "dft", "energy_above_hull_meV_per_atom": 17, "magnetic_order": "none"}, "notes_on_the_results": {"notes": ["The free electrons' plasma energy is 4.91 eV (4.6 across c and 5.5 along c). The plasmon is given for light polarised along c, where the crystal conducts best. With the transitions between bands, the lowest plasmon lies at 11.04 eV, where that polarisation's ε₁ rises through zero and ε₂, with the free electrons' part, is 0.18.", "For light polarised along c, the ε₂ of the transitions between bands is already over 1 at 0.3 eV, the lowest energy that is looked at, so no onset is given. A clear window, in which it stays under 1 just above the plasmon, is looked for only where the plasmon lies under 5 eV.", "At 633 nm, depending on the polarisation, it reflects 79% across c and 83% along c, a contrast of 4 points.", "The absorption of a small sphere of it in water has no strong, clear peak between 0.5 and 5 eV, but rises to 221 μm² per μm³ by 5 eV. The sphere's plasmon needs ε₁ near −3.5 and a small ε₂."]}, "run_times": {"this_property": ["r²SCAN single point with independent-particle optics (14 atoms, 192 k-points, 96-point k-mesh for the optics, 174 bands, k·p interpolation between the k-points): 1.9 min on 4 vCPUs (AMD EPYC)."]}}